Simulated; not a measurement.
{"formula": "Sn2As2Te5", "space_group": "P-3m1", "property": "Seebeck coefficient against doping and temperature", "of": {"carriers": "electrons"}, "method": {"name": "Boltzmann equation at a constant relaxation time, on HSE06's bands with spin–orbit coupling, as our own script fitted them to its levels and r²SCAN's", "program": "The DFT code and BoltzTraP2 26.3.1", "known_error": "In our tests on five undoped semimetals at 300 K, it had the wrong sign in two, and missed the measured coefficients by 8 to 79 μV/K, while it gave another, Fe₂VAl, a false gap of about 1 eV. In later tests with the DFT code on ScAs and WSi₂, whose bands overlap by over 1 eV, it had the right signs, and missed their small coefficients by up to 7 μV/K. In our tests on 16 doped crystals with gaps under 1 eV in r²SCAN, it missed 66 measured coefficients by 20 μV/K in the median, and nine in ten by under 70."}, "notes": ["BoltzTraP2 interpolated the bands from 608 k-points that symmetry leaves distinct, and misses further points near the edges by about 4 meV.", "Each mass is that of one parabolic band with as many electrons and the same conductivity or Seebeck coefficient. Those are of the electrons alone, and count the undoped crystal's own among them.", "The values without an axis are for grains of all orientations side by side.", "While one sign of carrier conducts, the coefficient depends on how the relaxation time changes with energy, and not on its length. The second set of values has scattering in proportion to the density of states, which in doped crystals missed measurements by more, nearly always falling short, and sometimes had the wrong sign.", "Doping only moves the Fermi level in the static crystal's bands, which is crude at 10²¹ per cm³. Phonon drag and polarons are left out, and whether the crystal can be so doped or so heated isn't calculated.", "The remaining notes are on the crystal's structure and ground state.", "With spin–orbit coupling a gap in r²SCAN+rVV10 is usually too narrow, so it needn't be nearer the real one than the gap without."], "caution": "Some of these results are doubtful; see the notes after them.", "structure": {"cell": {"a": 4.239, "c": 17.031}, "sites": [["Sn", "2d", "1/3", "2/3", 0.1148], ["As", "2c", 0, 0, 0.3325], ["Te", "1a", 0, 0, 0], ["Te", "2d", "1/3", "2/3", 0.419], ["Te", "2d", "1/3", "2/3", 0.7739]], "relaxed_in": "r²SCAN+rVV10", "starting_structure": "a calculated one, made by putting other elements into a structure from the Materials Project or the Crystallography Open Database and relaxing it with the learned potential PET-OMat"}, "values": {"net_doping_per_cm3": [1e+18, 1e+19, 1e+20, 1e+21], "seebeck_coefficient_microvolt_per_K": {"300 K": [-136, -249, -107, -42], "600 K": [55, -56, -169, -77], "900 K": [26, -1, -156, -109]}, "seebeck_coefficient_with_scattering_by_density_of_states_microvolt_per_K": {"300 K": [-156, -87, -73, 29], "600 K": [-10, -64, -104, 15], "900 K": [-9, -23, -92, -6]}, "seebeck_coefficient_by_axis_microvolt_per_K": {"a": {"300 K": [-146, -249, -107, -36], "600 K": [41, -67, -167, -67], "900 K": [11, -15, -155, -95]}, "c": {"300 K": [-57, -250, -110, -72], "600 K": [140, 22, -185, -123], "900 K": [102, 73, -160, -162]}}, "conductivity_over_relaxation_time_1e18_per_ohm_m_s": {"300 K": [0.22, 1.2, 10, 77], "600 K": [2.6, 2.6, 9.7, 73], "900 K": [7.5, 7.4, 11, 66]}, "conductivity_over_relaxation_time_by_axis_1e18_per_ohm_m_s": {"a": {"300 K": [0.29, 1.6, 14, 95], "600 K": [3.3, 3.4, 13, 89], "900 K": [9.4, 9.4, 14, 80]}, "c": {"300 K": [0.075, 0.37, 3.2, 40], "600 K": [1.1, 1.0, 3.3, 40], "900 K": [3.7, 3.6, 4.5, 39]}}, "undoped_seebeck_coefficient_microvolt_per_K": {"300 K": 160, "600 K": 67, "900 K": 29}, "undoped_seebeck_coefficient_with_scattering_by_density_of_states_microvolt_per_K": {"300 K": -70, "600 K": -3, "900 K": -7}, "undoped_seebeck_coefficient_by_axis_microvolt_per_K": {"a": {"300 K": 147, "600 K": 53, "900 K": 13}, "c": {"300 K": 242, "600 K": 151, "900 K": 105}}, "undoped_conductivity_over_relaxation_time_1e18_per_ohm_m_s": {"300 K": 0.2, "600 K": 2.6, "900 K": 7.5}, "undoped_conductivity_over_relaxation_time_by_axis_1e18_per_ohm_m_s": {"a": {"300 K": 0.27, "600 K": 3.4, "900 K": 9.4}, "c": {"300 K": 0.081, "600 K": 1.1, "900 K": 3.7}}, "undoped_carriers_of_each_sign_per_cm3": {"300 K": 5.6e+17, "600 K": 1e+19, "900 K": 3.7e+19}, "fermi_level_above_the_conduction_band_bottom_eV": {"300 K": [-0.03, 0.03, 0.13, 0.41], "600 K": [-0.04, -0.02, 0.1, 0.38], "900 K": [-0.03, -0.02, 0.06, 0.34]}, "conductivity_mass_in_electron_masses": {"300 K": [0.22, 0.24, 0.27, 0.37], "600 K": [0.27, 0.28, 0.3, 0.39], "900 K": [0.31, 0.32, 0.33, 0.42]}, "seebeck_mass_in_electron_masses": {"300 K": [0.56, 0.7, 0.84, 1.4], "600 K": [0.81, 0.82, 0.85, 1.3], "900 K": [0.92, 0.92, 0.95, 1.3]}, "highest_power_factor_over_relaxation_time_1e10_W_per_m_K2_s": {"300 K": 14, "600 K": 43, "900 K": 78}, "doping_at_that_power_factor_per_cm3": {"300 K": 1e+21, "600 K": 1e+21, "900 K": 1e+21}, "seebeck_coefficient_at_that_power_factor_microvolt_per_K": {"300 K": -42, "600 K": -77, "900 K": -109}, "with_a_coefficient_of_at_least_100_microvolt_per_K": {"highest_power_factor_over_relaxation_time_1e10_W_per_m_K2_s": {"300 K": 13, "600 K": 32}, "doping_at_that_power_factor_per_cm3": {"300 K": 6e+19, "600 K": 4e+20}, "seebeck_coefficient_at_that_power_factor_microvolt_per_K": {"300 K": -142, "600 K": -100}}, "gap_of_these_bands_eV": 0.13}, "ground_state": {"method": "r²SCAN+rVV10", "program": "dft", "energy_above_hull_meV_per_atom": 34, "magnetic_order": "none"}, "notes_on_the_results": {"notes": ["The bands are r²SCAN's, corrected by a fit to HSE06's own levels at 46 k-points. Near the edges the fit misses a point that is left out of it by about 16 meV, on average.", "The bands have a gap of 0.13 eV, against next to no gap or overlap in r²SCAN with spin–orbit coupling. A narrow gap or an overlap can change much with the method, and these results with it. HSE06 was made self-consistent on a thin k-mesh, which can widen a narrow gap by about 0.05 eV.", "Within 0.3 eV of their bottom, the conduction bands have minima at Γ (one valley), at a point near k = (0.05, 0.05, 0) (6 valleys, 0.11 eV higher) and at A (one valley, 0.30 eV higher). Here k is in the reciprocal axes of the conventional cell. Near the conduction band's bottom the fit misses one of HSE06's own levels by 50 meV, so a valley there may be only the fit's, and the electrons' masses and coefficients may be well off. Valleys with a barrier of under 15 meV between them count as one.", "In so long a cell, one of the valleys that are listed at Γ and A may be only another's fold along c.", "The undoped crystal's own electrons and holes change the coefficient by 10 μV/K or more up to 10¹⁸ per cm³ at 300 K, up to 10¹⁹ at 600 K and up to 10²⁰ at 900 K, and the second set's often at heavier doping and lower temperature too. Those values, of which some even have their sign reversed, hang on the gap, and on giving electrons and holes the same relaxation time.", "The undoped values hang on the gap, and the coefficient above all on the assumption that electrons and holes have the same relaxation time. At 300, 600 and 900 K the two sets disagree even in its sign, so the bands alone don't settle it.", "The highest power factor is sought among the dopings of 10¹⁷ to 10²¹ per cm³ that give the coefficient the carriers' own sign, and leave the Fermi level within 0.5 eV of the gap. At 300, 600 and 900 K it is still rising at one of those limits. At 300 and 600 K its coefficient is under 100 μV/K in size, so the carriers' own conduction of heat would leave a poor thermoelectric.", "The remaining notes are on the crystal's structure and ground state.", "In r²SCAN+rVV10, a gap as narrow as this crystal's is often half the real one, or less."]}, "run_times": {"this_property": ["r²SCAN single point, 2 runs (9 atoms): 8 s (36 k-points) and 14 s (225 k-points) on 4 vCPUs (AMD EPYC).", "r²SCAN single point with band energies, 2 runs (9 atoms, 144 k-points): 11 s (bands at 96 k-points) and 12 s (bands at 78 k-points) on 16 vCPUs (AMD EPYC).", "r²SCAN single point with band energies, 3 runs (9 atoms, 144 k-points): from 13 s to 25 s (both of those: bands at 51 k-points) on 4 vCPUs, summing to 53 s.", "r²SCAN+SOC single point with band energies, 10 runs (9 atoms, 98 k-points): from 6 s (bands at 4 k-points) to 43 s (bands at 106 k-points) on 16 vCPUs (AMD EPYC), summing to 4.3 min.", "Gaussian-process model of a hybrid's correction to the bands, 4 runs: 3 s each on 4 vCPUs (Intel Xeon), summing to 12 s.", "HSE06+SOC single point with band energies, 3 runs (9 atoms, 16 k-points, light settings): from 88 s (bands at 12 k-points) to 2.6 min (bands at 18 k-points) on 16 vCPUs (AMD EPYC), summing to 5.7 min.", "BoltzTraP2, band interpolation and Boltzmann transport (9 atoms, 8 bands, 608 irreducible k-points): 25 s on 4 vCPUs (Intel Xeon).", "BoltzTraP2, band interpolation and search for valleys (9 atoms, 8 bands, 608 irreducible k-points): 15 s on 4 vCPUs (Intel Xeon).", "Together these used 2.9 vCPU-hours."]}}